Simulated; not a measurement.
{"formula": "Fe4Co3", "space_group": "C2/m", "property": "Bader charges", "method": {"name": "r²SCAN, with Bader's analysis of the density", "program": "our DFT code", "known_error": "In our tests on over 100 crystals, our DFT code's and VASP's mean charges of an element differed by 0.01 e in the median, and by about 0.3 e at most, in perchlorates, where our DFT code's match a calculation with all the electrons."}, "notes": ["Sites are numbered by element in the order of the structure's list, and are given only where an element's atoms differ by 0.05 e or more.", "A Bader charge is not an oxidation state: in a salt it's usually smaller, and in an alloy it also counts how the atoms share the space.", "Our own script averages the atoms' charges, and gives any maximum of the density on a bond between two like atoms of a non-metal or metalloid to those atoms.", "Electrons between the atoms, as in an electride, count as an atom's unless the density has a maximum there.", "The remaining notes are on the crystal's structure and ground state.", "r²SCAN puts the magnetic metals Cr, Fe and Co too low in energy beside many of their compounds, so one that has been made can seem unstable, most of all where that element is among its competing phases.", "r²SCAN can give a metal moments that are too large, or that the real one lacks, and can choose the wrong order."], "caution": "The crystal's structure or ground state is in some doubt; see the notes after the results.", "structure": {"cell": {"a": 9.019, "b": 2.828, "c": 6.348, "beta": 98.36}, "sites": [["Fe", "4i", 0.2889, 0, 0.8557], ["Fe", "4i", 0.4309, 0, 0.2869], ["Co", "2a", 0, 0, 0], ["Co", "4i", 0.1431, 0, 0.4296]], "relaxed_in": "r²SCAN", "starting_structure": "a calculated one from the Alexandria database"}, "values": {"mean_charges_e": {"Fe": 0.16, "Co": -0.21}, "charges_of_unlike_sites_e": {"Fe1": 0.13, "Fe2": 0.19, "Co1": -0.25, "Co2": -0.19}, "mean_basin_volumes_Å3": {"Fe": 11.2, "Co": 11.8}}, "ground_state": {"method": "r²SCAN", "program": "our DFT code", "energy_above_hull_meV_per_atom": 36, "magnetic_order": "ferromagnetic"}, "notes_on_the_results": {"notes": ["The remaining notes are on the crystal's structure and ground state.", "Another structure of this formula, one from Alexandria in space group I4/mmm, lies 29 meV per atom below the crystal."]}, "run_times": {"this_property": ["Our DFT code, r²SCAN single point with Bader charges (7 atoms, 1,152 k-points, spin-polarised): 51 s on 16 vCPUs (AMD EPYC)."]}}